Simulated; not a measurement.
{"formula": "MoRu3P2", "space_group": "Pmc2_1", "property": "Mössbauer parameters", "of": {"nucleus": "99Ru"}, "method": {"name": "r²SCAN", "program": "dft", "known_error": "In our tests its isomer shifts missed 11 measured ones by 0.06 mm/s on average, of a range of 1.9."}, "notes": ["The parameters are for atoms at rest. Velocities are for the γ ray of 89.4 keV. The coupling is eQVzz, for the excited level's tabulated quadrupole moment Q of +231 mb (Stone, IAEA, INDC(NDS)-0833, 2021). A site's number counts its element's sites in the structure's order.", "The isomer shift is against Ru metal, from the density at the nucleus by a straight line that is fitted to the measured shifts of 11 sites. Four of those are complex ions, which we calculated in salts of our own choice. We haven't compared this nucleus's calculated couplings with measured ones.", "Where the asymmetry is near 1, the signs and Vzz's axis say little."], "caution": "Some of these results are doubtful; see the notes after them.", "structure": {"cell": {"a": 3.893, "b": 6.818, "c": 6.002}, "sites": [["Mo", "2a", 0, 0.0879, 0], ["Ru", "2a", 0, 0.3243, 0.3815], ["Ru", "2b", 0.5, 0.1804, 0.665], ["Ru", "2b", 0.5, 0.4055, 0.0533], ["P", "2a", 0, 0.3614, 0.7671], ["P", "2b", 0.5, 0.137, 0.2838]], "relaxed_in": "r²SCAN", "starting_structure": "a calculated one from the Alexandria database"}, "values": {"sites": {"Ru1": {"isomer_shift_mm_per_s": -0.33, "quadrupole_coupling_mm_per_s": 0.07, "Vzz_1e21_V_per_m2": 0.96, "asymmetry": 0.99}, "Ru2": {"isomer_shift_mm_per_s": -0.3, "quadrupole_coupling_mm_per_s": -0.24, "Vzz_1e21_V_per_m2": -3.07, "asymmetry": 0.47, "Vzz_axis": "at 52° to its shortest bond (to P)"}, "Ru3": {"isomer_shift_mm_per_s": -0.62, "quadrupole_coupling_mm_per_s": -0.59, "Vzz_1e21_V_per_m2": -7.67, "asymmetry": 0.93, "Vzz_axis": "towards a neighbouring P"}}, "mean_isomer_shift_mm_per_s": -0.42}, "ground_state": {"method": "r²SCAN", "program": "dft", "energy_above_hull_meV_per_atom": 0, "magnetic_order": "none"}, "notes_on_the_results": {"notes": ["At Ru1 the asymmetry is so near 1 that the quadrupole coupling and Vzz have no sign.", "By Löwdin's projections, Ru1's d orbitals hold 7.43 electrons, and dxy + dx²−y² − (dxz + dyz)/2 − dz² is −0.01, with z along the axis of Vzz; Ru2's d orbitals hold 7.44 electrons, and dxy + dx²−y² − (dxz + dyz)/2 − dz² is −0.05, with z along the axis of Vzz; Ru3's d orbitals hold 7.38 electrons, and dxy + dx²−y² − (dxz + dyz)/2 − dz² is −0.05, with z along the axis of Vzz. These counts move charge from anions to cations, so they compare only between sites with like neighbours, and to about 0.03 electron. A positive imbalance makes Vzz more positive, but uneven p orbitals, which aren't counted, often outweigh it."]}, "run_times": {"this_property": ["r²SCAN single point with electric field gradients (12 atoms, 1,152 k-points): 26 s on 16 vCPUs (AMD EPYC).", "r²SCAN single point with electric field gradients (12 atoms, 540 k-points): 34 s on 4 vCPUs (AMD EPYC).", "r²SCAN single point (12 atoms, 540 k-points): 60 s on 4 vCPUs (AMD EPYC).", "Together these used 13 vCPU-minutes."]}}